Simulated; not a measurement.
{"formula": "Ca2ZnMoN4", "space_group": "Pmn2_1", "property": "Raman spectrum", "method": {"name": "harmonic modes at Γ, from force constants, Born charges and Raman tensors by perturbation theory in r²SCAN, with Placzek's formula for a powder's areas at 532 nm and 300 K, off resonance", "program": "The DFT code, with our own scripts for the modes, their symmetries and their areas", "known_error": "In our tests on 40 insulators, half of 110 measured Raman lines were met within 1.4%, and nine in ten within 7%; the line of largest area was the one that is measured strongest in 8 of 10 crystals (whose spectra we took from memory), and no efficiency was set against a measured one."}, "notes": ["Strongest means of largest area. Widths aren't calculated, and a narrow line may stand taller.", "Only a few kinds of bond are examined in naming a mode's motion, so it may also stretch others.", "Stability away from Γ wasn't calculated.", "The remaining notes are on the crystal's structure and ground state.", "The gap in r²SCAN is typically 20 to 30% too narrow, by our tests."], "caution": "Some of these results are doubtful; see the notes after them.", "values": {"lines_allowed_by_symmetry": 45, "strongest_line_cm-1": 874, "strongest_line_percent_of_area": 29, "strongest_line_efficiency_1e-9_per_cm_per_sr": 480, "total_efficiency_1e-9_per_cm_per_sr": 1600, "lines": [{"frequency_cm-1": 100, "symmetry": "A2", "area_percent_of_strongest": 29, "kinetic_energy_and_motion": "Zn 51%, Ca 20%, Mo 17%"}, {"frequency_cm-1": 115, "symmetry": "A1", "area_percent_of_strongest": 12, "kinetic_energy_and_motion": "Zn 50%, Ca 25%, N 16%"}, {"frequency_cm-1": 124, "symmetry": "A2", "area_percent_of_strongest": 1, "kinetic_energy_and_motion": "Ca 58%, Zn 26%"}, {"frequency_cm-1": 134, "symmetry": "B1", "area_percent_of_strongest": 3, "kinetic_energy_and_motion": "Zn 62%, Ca 26%"}, {"frequency_cm-1": 137, "symmetry": "A1", "area_percent_of_strongest": 5, "kinetic_energy_and_motion": "Mo 40%, Zn 33%"}, {"frequency_cm-1": 142, "symmetry": "B2", "area_percent_of_strongest": "<1", "kinetic_energy_and_motion": "Zn 53%, Mo 27%"}, {"frequency_cm-1": 150, "symmetry": "A2", "area_percent_of_strongest": "<1", "kinetic_energy_and_motion": "Ca 62%, Mo 17%"}, {"frequency_cm-1": 157, "symmetry": "B2", "area_percent_of_strongest": "<1", "kinetic_energy_and_motion": "Ca 35%, Mo 29%, Zn 24%"}, {"frequency_cm-1": 165, "symmetry": "B1", "area_percent_of_strongest": 3, "kinetic_energy_and_motion": "Ca 75%"}, {"frequency_cm-1": 180, "symmetry": "A2", "area_percent_of_strongest": "<1", "kinetic_energy_and_motion": "Ca 52%, Mo 27%"}, {"frequency_cm-1": 183, "symmetry": "B2", "area_percent_of_strongest": "<1", "kinetic_energy_and_motion": "Zn 69%, Ca 16%"}, {"frequency_cm-1": 192, "symmetry": "A1", "area_percent_of_strongest": 4, "kinetic_energy_and_motion": "Zn 65%, Ca 26%"}, {"frequency_cm-1": 207, "symmetry": "B1", "area_percent_of_strongest": 2, "kinetic_energy_and_motion": "Ca 90%"}, {"frequency_cm-1": 218, "symmetry": "A1", "area_percent_of_strongest": 5, "kinetic_energy_and_motion": "Ca 51%, Mo 31%"}, {"frequency_cm-1": 225, "symmetry": "B1", "area_percent_of_strongest": 1, "kinetic_energy_and_motion": "Ca 48%, Mo 30%, N 20%"}, {"frequency_cm-1": 238, "symmetry": "B2", "area_percent_of_strongest": 1, "kinetic_energy_and_motion": "Ca 53%, Mo 24%"}, {"frequency_cm-1": 242, "symmetry": "A2", "area_percent_of_strongest": 1, "kinetic_energy_and_motion": "Ca 72%"}, {"frequency_cm-1": 265, "symmetry": "A1", "area_percent_of_strongest": 8, "kinetic_energy_and_motion": "Ca 55%, N 18%, Zn 16%"}, {"frequency_cm-1": 275, "symmetry": "B2", "area_percent_of_strongest": 1, "kinetic_energy_and_motion": "Ca 67%, N 16%"}, {"frequency_cm-1": 291, "symmetry": "B2", "area_percent_of_strongest": 2, "kinetic_energy_and_motion": "Ca 65%, Mo 21%"}, {"frequency_cm-1": 299, "symmetry": "A1", "area_percent_of_strongest": 4, "kinetic_energy_and_motion": "Ca 73%, Mo 18%"}, {"frequency_cm-1": 314, "symmetry": "A2", "area_percent_of_strongest": "<1", "kinetic_energy_and_motion": "N 84%"}, {"frequency_cm-1": 341, "symmetry": "B1", "area_percent_of_strongest": 11, "kinetic_energy_and_motion": "N 92%"}, {"frequency_cm-1": 362, "symmetry": "B2", "area_percent_of_strongest": 2, "kinetic_energy_and_motion": "N 75%, Ca 17%"}, {"frequency_cm-1": 365, "symmetry": "A1", "area_percent_of_strongest": 25, "kinetic_energy_and_motion": "N 72%, Ca 18%"}, {"frequency_cm-1": 367, "symmetry": "A2", "area_percent_of_strongest": 4, "kinetic_energy_and_motion": "N 89%"}, {"frequency_cm-1": 384, "symmetry": "B1", "area_percent_of_strongest": 8, "kinetic_energy_and_motion": "N 87%"}, {"frequency_cm-1": 405, "symmetry": "A1", "area_percent_of_strongest": 6, "kinetic_energy_and_motion": "N 88%"}, {"frequency_cm-1": 438, "symmetry": "B2", "area_percent_of_strongest": "<1", "kinetic_energy_and_motion": "N 87%"}, {"frequency_cm-1": 454, "symmetry": "A2", "area_percent_of_strongest": 22, "kinetic_energy_and_motion": "N 87%"}, {"frequency_cm-1": 464, "symmetry": "B2", "area_percent_of_strongest": 2, "kinetic_energy_and_motion": "N 84%"}, {"frequency_cm-1": 466, "symmetry": "B1", "area_percent_of_strongest": 4, "kinetic_energy_and_motion": "N 86%"}, {"frequency_cm-1": 478, "symmetry": "A1", "area_percent_of_strongest": 14, "kinetic_energy_and_motion": "N 92%"}, {"frequency_cm-1": 480, "symmetry": "B1", "area_percent_of_strongest": 35, "kinetic_energy_and_motion": "N 93%"}, {"frequency_cm-1": 493, "symmetry": "A2", "area_percent_of_strongest": "<1", "kinetic_energy_and_motion": "N 94%"}, {"frequency_cm-1": 497, "symmetry": "A1", "area_percent_of_strongest": 6, "kinetic_energy_and_motion": "N 91%"}, {"frequency_cm-1": 512, "symmetry": "B2", "area_percent_of_strongest": 9, "kinetic_energy_and_motion": "N 94%"}, {"frequency_cm-1": 615, "symmetry": "B1", "area_percent_of_strongest": "<1", "kinetic_energy_and_motion": "N 79%, Mo 20%; stretches Mo–N"}, {"frequency_cm-1": 671, "symmetry": "A2", "area_percent_of_strongest": "<1", "kinetic_energy_and_motion": "N 81%, Mo 19%; stretches Mo–N"}, {"frequency_cm-1": 690, "symmetry": "A1", "area_percent_of_strongest": 2, "kinetic_energy_and_motion": "N 84%, Mo 16%; stretches Mo–N"}, {"frequency_cm-1": 732, "symmetry": "A1", "area_percent_of_strongest": 1, "kinetic_energy_and_motion": "N 85%; stretches Mo–N"}, {"frequency_cm-1": 736, "symmetry": "B2", "area_percent_of_strongest": "<1", "kinetic_energy_and_motion": "N 88%; stretches Mo–N"}, {"frequency_cm-1": 751, "symmetry": "B2", "area_percent_of_strongest": "<1", "kinetic_energy_and_motion": "N 85%; stretches Mo–N"}, {"frequency_cm-1": 874, "symmetry": "A1", "area_percent_of_strongest": 100, "kinetic_energy_and_motion": "N 99%; stretches Mo–N"}, {"frequency_cm-1": 884, "symmetry": "B2", "area_percent_of_strongest": 3, "kinetic_energy_and_motion": "N 97%; stretches Mo–N"}], "optical_modes_by_where_symmetry_allows_them": {"Raman": "10A2", "Raman and infrared": "13A1 + 9B1 + 13B2"}, "mean_electronic_permittivity": 5.62}, "structure": {"cell": {"a": 6.979, "b": 6.316, "c": 5.451}, "sites": [["Ca", "4b", 0.2477, 0.1837, 0], ["Zn", "2a", 0, 0.3357, 0.4855], ["Mo", "2a", 0, 0.661, 0.9794], ["N", "2a", 0, 0.3984, 0.1231], ["N", "2a", 0, 0.6223, 0.6465], ["N", "4b", 0.2296, 0.8106, 0.0518]], "relaxed_in": "r²SCAN", "starting_structure": "a calculated one from the Alexandria database"}, "ground_state": {"method": "r²SCAN", "program": "dft", "energy_above_hull_meV_per_atom": 41, "magnetic_order": "none"}, "notes_on_the_results": {"notes": ["In the vibration at 874 cm⁻¹, with the largest move of an atom taken as 0.1 Å, the first-order changes of length include +0.05 to +0.10 Å for Mo–N (1.83 to 1.90 Å long, and changing most at 1.83), −0.07 to −0.03 Å for Zn–N (2.01 to 2.13 Å long, and changing most at 2.01) and −0.04 to −0.01 Å for Ca–N (2.29 to 2.45 Å long, and changing most at 2.30).", "For the three strongest lines, the sites with at least 15% of the kinetic energy are: N1 (39%), N2 (35%) and N3 (25%) in the A1 line at 874 cm⁻¹; N2 (66%) and N1 (19%) in the B1 line at 480 cm⁻¹; Zn (51%), Ca (20%) and Mo (17%) in the A2 line at 100 cm⁻¹. An element's sites are numbered in the structure's order.", "With a least direct gap of only 2.69 eV in r²SCAN, the Raman strengths are rough, and in our test a gap of 1.2 eV gave ZnO the wrong strongest line. They grow fast as a gap narrows, so any error in the gap shows in them, and a laser of 2.33 eV that is near the real gap, or above it, gives other strengths, by resonance.", "Polar modes are given at their transverse frequencies, with only the Raman area that is scattered within about 15 cm⁻¹ of those. Their longitudinal and oblique waves scatter at other frequencies, up to 900 cm⁻¹, and are left out of the lines, the total and the shares.", "The remaining notes are on the crystal's structure and ground state.", "In a separate calculation of its elastic constants at 0 K, a strain lowered the structure's energy, so it came out mechanically unstable. These values are for it undistorted."]}, "run_times": {"this_property": ["r²SCAN DFPT Γ-point phonons, permittivity and Born charges with their ground state (16 atoms, 72 k-points, further k-points of its own for the field's response): 73 s on 16 vCPUs (Intel Xeon).", "r²SCAN DFPT Raman tensors and χ⁽²⁾ with their ground state (16 atoms, 80 k-points, further k-points of its own for the field's response): 2.2 min on 16 vCPUs (Intel Xeon).", "Together these used 55 vCPU-minutes."]}}